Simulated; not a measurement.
{"formula": "Sr2Ag5Zn4", "space_group": "Fmmm", "property": "Bader charges", "method": {"name": "r²SCAN, with Bader's analysis of the density", "program": "our DFT code", "known_error": "In our tests on over 100 crystals, our DFT code's and VASP's mean charges of an element differed by 0.01 e in the median, and by about 0.3 e at most, in perchlorates, where our DFT code's match a calculation with all the electrons."}, "notes": ["Sites are numbered by element in the order of the structure's list, and are given only where an element's atoms differ by 0.05 e or more.", "A Bader charge is not an oxidation state: in a salt it's usually smaller, and in an alloy it also counts how the atoms share the space.", "Our own script averages the atoms' charges, and gives any maximum of the density on a bond between two like atoms of a non-metal or metalloid to those atoms.", "Electrons between the atoms, as in an electride, count as an atom's unless the density has a maximum there."], "structure": {"cell": {"a": 5.91, "b": 9.788, "c": 16.219}, "sites": [["Sr", "8i", 0, 0, 0.3628], ["Ag", "4a", 0, 0, 0], ["Ag", "8e", 0.25, 0.25, 0], ["Ag", "8f", 0.25, 0.25, 0.25], ["Zn", "16m", 0, 0.1535, 0.1299]], "relaxed_in": "r²SCAN", "starting_structure": "a calculated one from the Alexandria database"}, "values": {"mean_charges_e": {"Sr": 1.4, "Ag": -0.51, "Zn": -0.06}, "charges_of_unlike_sites_e": {"Ag1": -0.47, "Ag2": -0.44, "Ag3": -0.61}, "mean_basin_volumes_Å3": {"Sr": 20.4, "Ag": 23.8, "Zn": 18.7}}, "ground_state": {"method": "r²SCAN", "program": "our DFT code", "energy_above_hull_meV_per_atom": 39, "magnetic_order": "none"}, "run_times": {"this_property": ["Our DFT code, r²SCAN single point with Bader charges (11 atoms, 384 k-points): 49 s on 4 vCPUs (AMD EPYC)."]}}